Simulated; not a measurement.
{"formula": "Ba2AgAuAs2", "space_group": "P-6m2", "property": "orbital make-up of the electronic states", "method": {"name": "r²SCAN+rVV10, with Löwdin's projections of the states", "program": "our DFT code", "known_error": "In our tests on 61 crystals, our DFT code and VASP agreed within 0.05 eV on a centre and 1 point on a share nine times in ten, but another choice of orbitals often changes a share by 10 to 60% of itself, and typically moves a centre by 0.1 eV, or by 0.3 for an early metal's d and 0.7 for a metal's p."}, "notes": ["Our DFT code projects the states on free atoms' orbitals, made orthogonal by Löwdin's method, and our own script averages over energy, so counts and shares are approximate.", "A shell's centre is the mean energy of the middle 80% of its filled states, over all its element's atoms, and its marks are the means around their 10% and 90% points. Its count includes its share of the bonds, so a formally empty shell has one too.", "Energies are from the Fermi level, and states are counted down to −12 eV, or −17 for Ba 5p, As 4s and As 4p. A shell may have gaps between its marks, so its centre is a mean and needn't be a level. Weight in a distant band can pull a mark far out, and the centre too.", "Densities of states are of both spins, and are converged to about 5%, except beside narrow peaks and in dips. Those at the Fermi level are averaged over about 0.1 eV, so beside a steep edge they take in its tail.", "The rest of the states lies in shells that aren't named, such as most elements' outer s, or in no orbital, as between the atoms. Most metals' empty p shells aren't projected on, so their neighbours' counts and shares take in part of that weight.", "The empty d shell of Ba is projected on for the shares, and not for the counts.", "The d shell of Ba is wide enough to take in part of the neighbours' states, so its weight at the Fermi level can be too high.", "These states are calculated without spin–orbit coupling, which would split Au 5d and Ba 5p."], "structure": {"cell": {"a": 4.578, "c": 8.975}, "sites": [["Ba", "2g", 0, 0, 0.2506], ["Ag", "1c", "1/3", "2/3", 0], ["Au", "1f", "2/3", "1/3", 0.5], ["As", "1d", "1/3", "2/3", 0.5], ["As", "1e", "2/3", "1/3", 0]], "relaxed_in": "r²SCAN+rVV10", "starting_structure": "a calculated one from the Open Quantum Materials Database"}, "values": {"filled_shells": {"Ba 5p": {"electrons_per_atom": 6.0, "centre_eV": -13.9, "lower_mark_eV": -14.2, "upper_mark_eV": -13.2}, "Ag 4d": {"electrons_per_atom": 9.8, "centre_eV": -5.25, "lower_mark_eV": -5.7, "upper_mark_eV": -4.3}, "Au 5d": {"electrons_per_atom": 9.7, "centre_eV": -4.99, "lower_mark_eV": -5.9, "upper_mark_eV": -3.7}, "As 4s": {"electrons_per_atom": 1.8, "centre_eV": -10.94, "lower_mark_eV": -12.0, "upper_mark_eV": -7.2}, "As 4p": {"electrons_per_atom": 4.5, "centre_eV": -2.66, "lower_mark_eV": -5.8, "upper_mark_eV": -1.2}}, "states_at_the_fermi_level_per_eV_per_atom": 0.017, "mean_states_per_eV_per_atom_in_ranges_from_the_fermi_level": {"−1.5 to 0 eV": 0.32, "−0.3 to 0 eV": 0.026, "0 to 0.3 eV": 0.013, "0 to 1.5 eV": 0.43}, "shares_at_the_fermi_level_percent": {"As 4p": 61, "Au 5d": 11, "Ba 5d": 10, "Ag 4d": 5, "As 4s": 1, "the rest": 11}, "states_at_the_fermi_level_per_eV_per_atom_of_its_element": {"Ba 5d": 0.005, "Ag 4d": 0.005, "Au 5d": 0.011, "As 4s": 0.001, "As 4p": 0.031}}, "ground_state": {"method": "r²SCAN+rVV10", "program": "our DFT code", "energy_above_hull_meV_per_atom": 1, "magnetic_order": "none"}, "notes_on_the_results": {"notes": ["Within 1.5 eV of the Fermi level the density of states, per eV and atom and averaged over about 0.1 eV, is highest (1.53) at the lower end of that range. Within 1.5 eV of the Fermi level it is lowest (0.010) at +0.05 eV."]}, "run_times": {"this_property": ["Our DFT code, r²SCAN+rVV10 single point with density of states, 2 runs (6 atoms, 324 k-points, 2,312-point k-mesh for the density of states): 21 to 23 s each on 16 vCPUs (AMD EPYC).", "Of these, the runs added for the analysis of the shells (methods run: r²SCAN+rVV10) used 6.1 vCPU-minutes.", "Of these, the runs added for the analysis of the Fermi level (methods run: r²SCAN+rVV10) used 5.6 vCPU-minutes.", "A calculation may also rest on runs that weren't added for it."]}}